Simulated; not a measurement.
{"formula": "Rb2AmO3", "space_group": "C2/m", "property": "orbital make-up of the electronic states", "method": {"name": "r²SCAN, with Löwdin's projections of the states", "program": "our DFT code", "known_error": "In our tests on 61 crystals, our DFT code and VASP agreed within 0.05 eV on a centre and 1 point on a share nine times in ten, but another choice of orbitals often changes a share by 10 to 60% of itself, and typically moves a centre by 0.1 eV, or by 0.3 for an early metal's d and 0.7 for a metal's p."}, "notes": ["Our DFT code projects the states on free atoms' orbitals, made orthogonal by Löwdin's method, and our own script averages over energy, so counts and shares are approximate.", "A shell's centre is the mean energy of the middle 80% of its filled states, over all its element's atoms, and its marks are the means around their 10% and 90% points. Its count includes its share of the bonds, so a formally empty shell has one too.", "What a shell has below the lowest energy that is counted, as in the 2s bands of N, O and F, is left out, so its count can be short.", "Energies are from the valence-band top, and states are counted down to −12 eV, or −17 for Rb 4p. A shell may have gaps between its marks, so its centre is a mean and needn't be a level. Weight in a distant band can pull a mark far out, and the centre too.", "In reality the 5f states of Am are much changed by spin–orbit coupling and by correlation, which are left out, so their figures are only a rough guide.", "The shares of the highest filled and the lowest empty state are means over any states that are degenerate with them. Those within 0.3 eV can differ, since a flatter band nearby can outweigh that state.", "The rest of the states lies in shells that aren't named, such as most elements' outer s, or in no orbital, as between the atoms. Most metals' empty p shells aren't projected on, so their neighbours' counts and shares take in part of that weight.", "The d shell of Am is wide enough to take in part of the neighbours' states, so its weight in the filled states can be too high.", "These states are calculated without spin–orbit coupling, which would split Rb 4p.", "The remaining notes are on the crystal's structure and ground state.", "A partly filled 5f shell has several states in r²SCAN, and a calculation can end in one that is up to 0.1 eV per atom above the lowest, with another gap and another ranking of the magnetic orders. In our tests against measurement, r²SCAN bound trivalent americium too weakly, by about 0.8 eV for each Am atom, and tetravalent by 0.4. So it can make americium divalent where it really isn't.", "r²SCAN puts the filled 5f levels of americium too high and the empty ones too low, so the real gap may be much wider than r²SCAN's, as it was by 1.5 to 2 eV in our tests of three dioxides.", "r²SCAN can choose the wrong magnetic order, or give one to a crystal that really has none."], "caution": "The crystal's structure or ground state is in some doubt; see the notes after the results.", "values": {"filled_shells": {"Rb 4p": {"electrons_per_atom": 5.9, "centre_eV": -11.16, "lower_mark_eV": -12.0, "upper_mark_eV": -10.3}, "Am 6d": {"electrons_per_atom": 1.4, "centre_eV": -3.22, "lower_mark_eV": -5.7, "upper_mark_eV": -2.1}, "Am 5f": {"electrons_per_atom": 5.9, "centre_eV": -1.32, "lower_mark_eV": -2.9, "upper_mark_eV": -0.4}, "O 2p": {"electrons_per_atom": 4.9, "centre_eV": -2.6, "lower_mark_eV": -3.7, "upper_mark_eV": -1.5}}, "shares_within_0.3_eV_of_the_valence_band_top_percent": {"Am 5f": 61, "O 2p": 32, "Am 6d": 2, "the rest": 4}, "shares_within_0.3_eV_of_the_conduction_band_bottom_percent": {"Am 5f": 71, "O 2p": 23, "Am 6d": 1, "the rest": 5}, "shares_of_the_highest_filled_state_percent": {"Am 5f": 57, "O 2p": 38, "Am 6d": 1, "the rest": 4}, "shares_of_the_lowest_empty_state_percent": {"Am 5f": 75, "O 2p": 21, "the rest": 4}, "other_spins_edge_below_the_valence_band_top_eV": 1.53, "other_spins_edge_above_the_conduction_band_bottom_eV": 2.08, "top_and_bottom_have_opposite_spins": false}, "structure": {"cell": {"a": 6.315, "b": 10.929, "c": 6.86, "beta": 108.29}, "sites": [["Rb", "2a", 0, 0, 0], ["Rb", "2d", 0, 0.5, 0.5], ["Rb", "4g", 0, 0.3446, 0], ["Am", "4h", 0, 0.1675, 0.5], ["O", "4i", 0.1667, 0, 0.6807], ["O", "8j", 0.243, 0.1991, 0.3137]], "relaxed_in": "r²SCAN", "starting_structure": "a guess, made by putting other elements into another crystal's structure, with its cell estimated from like compounds, by learned potentials and a fit to DFT's volumes"}, "ground_state": {"method": "r²SCAN", "program": "our DFT code", "energy_above_hull_meV_per_atom": null, "magnetic_order": "ferromagnetic", "kind_of_order_is_decided_in_this_method": false}, "notes_on_the_results": {"notes": ["The highest energy at which Rb 4p holds most of the states is −10.20 eV, and the next band begins 6.15 eV above that.", "The remaining notes are on the crystal's structure and ground state.", "The ground state's moments on americium are the spins alone, without the orbital moments that spin–orbit coupling brings. The real moments on americium, and their order, may be quite different, or they may vanish.", "The magnetic order is undecided, since the lowest states are too close to rank with confidence.", "An order of the f orbitals shifts atoms by up to 0.06 Å, which is averaged out in the structure that is given.", "The f electrons can settle in several states here, and a plain start needn't reach the lowest. So after a first relaxation and search of the magnetic orders, our DFT code searched for it, on coarse settings and with no symmetry imposed. The r²SCAN structure and order were then found again, starting from that search's orbitals, which may have less symmetry than the structure that is given. A lower state may still exist, as in a larger cell. The crystal isn't compared with competing phases, since their orbitals weren't searched in that way. The ground state wasn't run with spin–orbit coupling, since such a run can't be started from chosen orbitals here."]}, "run_times": {"this_property": ["Our DFT code, r²SCAN single point with density of states (12 atoms, 180 k-points, 1,089-point k-mesh for the density of states, spin-polarised): 4.1 min on 16 vCPUs (Intel Xeon)."]}}